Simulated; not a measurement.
{"formula": "LaIn(PO4)2", "space_group": "P-3", "property": "orbital make-up of the electronic states", "method": {"name": "r²SCAN, with Löwdin's projections of the states", "program": "our DFT code", "known_error": "In our tests on 61 crystals, our DFT code and VASP agreed within 0.05 eV on a centre and 1 point on a share nine times in ten, but another choice of orbitals often changes a share by 10 to 60% of itself, and typically moves a centre by 0.1 eV, or by 0.3 for an early metal's d and 0.7 for a metal's p."}, "notes": ["Our DFT code projects the states on free atoms' orbitals, made orthogonal by Löwdin's method, and our own script averages over energy, so counts and shares are approximate.", "A shell's centre is the mean energy of the middle 80% of its filled states, over all its element's atoms, and its marks are the means around their 10% and 90% points. Its count includes its share of the bonds, so a formally empty shell has one too.", "What a shell has below the lowest energy that is counted, as in the 2s bands of N, O and F, is left out, so its count can be short.", "Energies are from the valence-band top, and states are counted down to −12 eV, or −17 for In 5s. A shell may have gaps between its marks, so its centre is a mean and needn't be a level. Weight in a distant band can pull a mark far out, and the centre too.", "The shares of the highest filled and the lowest empty state are means over any states that are degenerate with them. Those within 0.3 eV can differ, since a flatter band nearby can outweigh that state.", "The rest of the states lies in shells that aren't named, such as most elements' outer s, or in no orbital, as between the atoms. Most metals' empty p shells aren't projected on, so their neighbours' counts and shares take in part of that weight.", "The d shell of La is wide enough to take in part of the neighbours' states, so its weight in the filled states can be too high.", "The f shell of La is empty in the free atom, so its count is mixed in from other states, and its weight in the filled states depends much on the projection.", "r²SCAN puts the empty f levels of La too low, so their share of the lowest empty states can be too high.", "These states are calculated without spin–orbit coupling, which would split In 5p.", "The remaining notes are on the crystal's structure and ground state.", "The gap in r²SCAN is typically 20 to 30% too narrow, by our tests."], "structure": {"cell": {"a": 5.008, "c": 7.201}, "sites": [["La", "1a", 0, 0, 0], ["In", "1b", 0, 0, 0.5], ["P", "2d", "1/3", "2/3", 0.2328], ["O", "2d", "1/3", "2/3", 0.0204], ["O", "6g", 0.0872, 0.3438, 0.2981]], "relaxed_in": "r²SCAN", "starting_structure": "a calculated one from the Alexandria database"}, "values": {"filled_shells": {"La 5d": {"electrons_per_atom": 1.0, "centre_eV": -2.58, "lower_mark_eV": -5.4, "upper_mark_eV": -0.6}, "La 4f": {"electrons_per_atom": 0.2, "centre_eV": -1.51, "lower_mark_eV": -4.7, "upper_mark_eV": -0.2}, "In 5s": {"electrons_per_atom": 0.5, "centre_eV": -6.38, "lower_mark_eV": -8.4, "upper_mark_eV": -2.2}, "In 5p": {"electrons_per_atom": 0.7, "centre_eV": -4.77, "lower_mark_eV": -7.5, "upper_mark_eV": -1.6}, "P 3p": {"electrons_per_atom": 1.0, "centre_eV": -4.69, "lower_mark_eV": -6.2, "upper_mark_eV": -2.7}, "O 2p": {"electrons_per_atom": 4.9, "centre_eV": -2.42, "lower_mark_eV": -5.9, "upper_mark_eV": -0.4}}, "shares_within_0.3_eV_of_the_valence_band_top_percent": {"O 2p": 95, "La 5d": 1, "La 4f": 1, "the rest": 2}, "shares_within_0.3_eV_of_the_conduction_band_bottom_percent": {"La 4f": 98, "O 2p": 1}, "shares_of_the_highest_filled_state_percent": {"O 2p": 96, "La 4f": 2, "the rest": 2}, "shares_of_the_lowest_empty_state_percent": {"La 4f": 98, "O 2p": 1}}, "ground_state": {"method": "r²SCAN", "program": "our DFT code", "energy_above_hull_meV_per_atom": 57, "magnetic_order": "none"}, "run_times": {"this_property": ["Our DFT code, r²SCAN single point with density of states (12 atoms, 144 k-points, 1,352-point k-mesh for the density of states): 15 s on 16 vCPUs (AMD EPYC)."]}}